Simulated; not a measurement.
{"formula": "WCo7", "space_group": "P-6m2", "property": "Bader charges", "method": {"name": "r²SCAN, with Bader's analysis of the density", "program": "our DFT code", "known_error": "In our tests on over 100 crystals, our DFT code's and VASP's mean charges of an element differed by 0.01 e in the median, and by about 0.3 e at most, in perchlorates, where our DFT code's match a calculation with all the electrons."}, "notes": ["Sites are numbered by element in the order of the structure's list, and are given only where an element's atoms differ by 0.05 e or more.", "A Bader charge is not an oxidation state: in a salt it's usually smaller, and in an alloy it also counts how the atoms share the space.", "Our own script averages the atoms' charges, and gives any maximum of the density on a bond between two like atoms of a non-metal or metalloid to those atoms.", "Electrons between the atoms, as in an electride, count as an atom's unless the density has a maximum there.", "The values leave out spin–orbit coupling.", "The remaining notes are on the crystal's structure and ground state.", "r²SCAN puts the magnetic metals Cr, Fe and Co too low in energy beside many of their compounds, so one that has been made can seem unstable, most of all where that element is among its competing phases.", "r²SCAN can give a metal moments that are too large, or that the real one lacks, and can choose the wrong order."], "values": {"mean_charges_e": {"W": 0.65, "Co": -0.09}, "charges_of_unlike_sites_e": {"Co1": 0.16, "Co2": -0.13, "Co3": -0.14}, "mean_basin_volumes_Å3": {"W": 13.4, "Co": 10.7}}, "structure": {"cell": {"a": 5.03, "c": 4.048}, "sites": [["W", "1a", 0, 0, 0], ["Co", "1d", "1/3", "2/3", 0.5], ["Co", "3j", 0.4991, 0.5009, 0], ["Co", "3k", 0.8277, 0.1723, 0.5]], "relaxed_in": "r²SCAN", "starting_structure": "an ordered model of a disordered alloy, made by putting other elements into a structure from the Materials Project or the Crystallography Open Database and relaxing it with the learned potential PET-OMat"}, "ground_state": {"method": "r²SCAN", "program": "our DFT code", "energy_above_hull_meV_per_atom": 161, "magnetic_order": "ferromagnetic"}, "run_times": {"this_property": ["Our DFT code, r²SCAN single point with Bader charges (8 atoms, 1,200 k-points, spin-polarised): 89 s on 4 vCPUs (AMD EPYC)."]}}